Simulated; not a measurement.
{"formula": "MgAl2", "space_group": "P6_3/mmc", "property": "optical response and colour of a metal", "method": {"name": "r²SCAN", "program": "dft", "known_error": "In our tests on 21 metals, its reflectance near 633 nm missed the measured one by 4 percentage points in the median, but by 19 to 28 in copper, TiN and AuAl₂, and in an earlier test by 38 in VN."}, "notes": ["The spectrum is that of independent particles, without local fields or spin–orbit coupling. The free electrons' damping isn't calculated, but taken as 0.1 eV. The transitions between bands are smeared by 0.1 eV, and their lifetimes, which would smooth peaks and dips, are left out.", "A reflectance is a flat surface's at normal incidence, and the colour is that of its mirror reflection in daylight. They and ε are means over polarisations. The film is free-standing and has that mean ε, and the sunlight is AM1.5G. The sphere is far smaller than the wavelength, and a value for a range is a mean over photon energy.", "The lowest plasmon is taken as the first energy at which ε₁ rises through zero with an ε₂ under 2, or under 5 if that zero is sharp. The strongest peak of energy loss can lie far higher. Over 8 eV ε₁ often grazes zero, so the plasmon can be many eV wide, and another zero could have counted. Its energy hasn't been tested against measurement."], "structure": {"cell": {"a": 5.406, "c": 17.423}, "sites": [["Mg", "4e", 0, 0, 0.0923], ["Mg", "4f", "1/3", "2/3", 0.1567], ["Al", "4f", "1/3", "2/3", 0.6264], ["Al", "6g", 0.5, 0, 0], ["Al", "6h", 0.8373, 0.6746, 0.25]], "relaxed_in": "r²SCAN", "starting_structure": "a calculated one from the Open Quantum Materials Database"}, "values": {"unscreened_plasma_energy_of_free_electrons_eV": 6.2, "least_unscreened_plasma_energy_over_polarisations_eV": 6.01, "polarisation_of_plasmon_and_onset": "none, as they are those of the mean ε", "lowest_plasmon_eV": 14.18, "interband_onset_eV": null, "reflectance_percent": {"450 nm": 85, "550 nm": 85, "633 nm": 86, "650 nm": 86}, "permittivity_at_633_nm": {"ε1": -39, "ε2": 24}, "interband_ε2": {"0.5 eV": 214, "0.75 eV": 150, "1 eV": 95, "1.25 eV": 68, "1.5 eV": 42, "2 eV": 22, "3 eV": 8.0, "5 eV": 1.7}, "plasmonic_quality_−ε1/ε2_at_633_nm": 1.6, "colour_CIELAB": {"L*": 94, "a*": 0, "b*": 0, "C*": 0}, "sunlight_absorbed_by_an_opaque_piece_percent": 14, "daylight_through_a_10_nm_film_percent": 12, "width_of_hyperbolic_range_eV": 0.0, "absorption_of_a_small_sphere_in_water_um2_per_um3": {"400 to 700 nm": 5.0, "700 to 1350 nm": 1.2}, "mean_interband_ε2_from_800_to_2500_nm": 107}, "ground_state": {"method": "r²SCAN", "program": "dft", "energy_above_hull_meV_per_atom": 0, "magnetic_order": "none"}, "notes_on_the_results": {"notes": ["The free electrons' plasma energy is 6.20 eV (6.3 across c and 6.0 along c). With the transitions between bands, the lowest plasmon lies at 14.18 eV, where the mean ε₁ rises through zero and ε₂, with the free electrons' part, is 0.05.", "The mean ε₂ of the transitions between bands is already over 1 at 0.3 eV, the lowest energy that is looked at, so no onset is given. A clear window, in which it stays under 1 just above the plasmon, is looked for only where the plasmon lies under 5 eV.", "The absorption of a small sphere of it in water has no strong, clear peak between 0.5 and 5 eV, but rises to 61 μm² per μm³ by 5 eV. The sphere's plasmon needs ε₁ near −3.5 and a small ε₂."]}, "run_times": {"this_property": ["r²SCAN single point with independent-particle optics (24 atoms, 192 k-points, 197 bands, k·p interpolation between the k-points): 40 s on 16 vCPUs (AMD EPYC)."]}}